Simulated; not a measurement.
{"material": "amorphous Al₁O₀.₆N₀.₆ on Si₃Ge", "family": "amorphous insulators on silicon, germanium and other cubic channels", "design": {"channel": "Si3Ge", "host": "Al", "guest": "Al", "share": 0.5, "nitrogen": 0.5}, "what": "one periodic stack of amorphous Al₁O₀.₆N₀.₆ and Si₃Ge(001), with two interfaces", "formula": "Al71Ge24N49O49Si64", "method": "A stack is periodic, with two abrupt interfaces on Si₃Ge(001), and has no native oxide, interlayer, hydrogen or fixed charge. The insulator has just enough extra anions to take the electrons of the faces' cut bonds. The channel is an unstrained, ordered cell of eight atoms, and not a random alloy. The insulator was melted and quenched between the faces by the learned potential PET-MAD, with every mass set to 25 u, under restraints that keep the channel whole, its back bonds free of anions, the anions apart and the film unpolarised. Then r²SCAN relaxed it for up to about eight steps at one k-point, with the channel's inner planes held, and lined up the two sides by the potentials at their atoms. The insulator's edges are medians over 6 cells of the glass alone, which PET-MAD quenched and r²SCAN relaxed. They are from PBE0 with 1/ε∞ of exact exchange, in one snapshot of PET-MAD's zero-point and 300 K vibrations. The channel's edges are HSE06's at r²SCAN's lattice, with the valence edge raised as spin–orbit coupling raises r²SCAN's. The code is our DFT code, but for the channel's lattice and spin–orbit shift and the glass's ε∞, which are VASP's.", "check_against_measurements": {"summary": "This method failed its check, against internal photoemission from one group on 12 channels and photoemission from seven groups on silicon. Between channels, a change in the insulator's conduction edge over the channel's valence edge was 0.68 eV off (root mean square), where 0.5 was allowed and predicting no change gives 0.70. A change of insulator was 0.69 eV off for electrons, against 0.64, and 0.87 for holes, against 0.92. Without silica, both were about twice as far off as predicting no change. Against internal photoemission, the conduction edges of insulators other than silica lay 0.5 eV too low on silicon, on average, and 0.5 eV too high on germanium. Barriers for holes were 0.7 eV too high on average, and Al₂O₃'s and HfO₂'s on silicon 0.9 to 2.3 eV too high. Nine of the alloy channels weren't compared, SiGe among them. The channel's gap, which the barrier for electrons subtracts, is unchecked, as are the density, the permittivity and the bonds.", "properties": {}}, "caveats": ["The potential feels no long-range field, and it sets where the ions near the interface end up, and so the interface's dipole. Melting eight pairs again in r²SCAN moved their mean barriers by up to 0.7 eV, and the standard errors leave that out.", "A stack has a gap if r²SCAN gives it over 0.3 eV at its one k-point. The others are averaged in, and the mean is unsound if they are the majority.", "By our own rule, a cell is partly crystallised if its cations' strongest Bragg peak is over half a perfect crystal's. Glassy ones have 0.15 to 0.4 of it, and some lie between.", "The hybrid's gaps of these glasses can miss those of real films by about 2 eV either way. Silica's is 9.9 eV against a measured 8.9 (Afanas'ev and Stesmans, 2000)."], "against_photoemission": "This very pair wasn't compared. In the check's Al₂O₃ on Si, the insulator's conduction edge over the channel's valence edge is 1.37 eV below the median of 4 series of measurements (whose values span 0.6 eV), and the barrier for holes is 1.87 eV above the median of 6 series of measurements (whose values span 1.0 eV). In the check's AlN on Si, the insulator's conduction edge over the channel's valence edge is 1.70 eV below one group's measured value, and the barrier for holes is 0.53 eV below what follows from that group's gap of the insulator. Nitrogen moves the valence edge, and this design may miss by another amount.", "this_stack": {"electron_barrier_ev": null, "hole_barrier_ev": null, "r2scan_gap_at_one_k_point_ev": 0.332}, "mean_of_all_stacks": {"electron_barrier_ev": null, "hole_barrier_ev": null, "percent_with_a_gap": 60.0}, "partly_crystallised": false, "strongest_bragg_peak_of_the_cations": 0.159, "mean_atom_of_the_channel_faces": {"bonds_to_insulator_anions": 1.938, "bonds_to_insulator_cations": 0.375, "bonds_along_the_face": 0.0, "share_with_under_four_bonds": 0.062}, "largest_force_left_ev_angstrom": 0.115, "quench_ps": 13.8, "structure_from_learned_potential": {"lattice_angstrom": [[10.99, 0.0, 0.0], [0.0, 10.99, 0.0], [0.0, 0.0, 32.66]], "sites_fractional": [["Si", 0.0048, 0.0265, 0.4191], ["Si", 0.2232, 0.2322, 0.4254], ["Si", 0.0316, 0.5169, 0.4225], ["Si", 0.2431, 0.7162, 0.424], ["Si", 0.553, 0.0107, 0.4277], ["Si", 0.7358, 0.2344, 0.4191], ["Si", 0.5099, 0.537, 0.4195], ["Si", 0.7413, 0.7257, 0.4239], ["Ge", 0.1268, 0.3702, 0.3783], ["Si", 0.3838, 0.1219, 0.3874], ["Ge", 0.1216, 0.8681, 0.3847], ["Si", 0.3766, 0.6333, 0.3745], ["Ge", 0.6173, 0.3784, 0.3809], ["Si", 0.8738, 0.1337, 0.3754], ["Ge", 0.6437, 0.8761, 0.3792], ["Si", 0.8845, 0.6239, 0.3808], ["Si", 0.0012, 0.2532, 0.3351], ["Ge", 0.2553, 0.9981, 0.3414], ["Si", 0.0002, 0.7508, 0.3377], ["Ge", 0.2509, 0.5002, 0.3359], ["Si", 0.4942, 0.2472, 0.3391], ["Ge", 0.7553, 0.0039, 0.3344], ["Si", 0.5067, 0.7581, 0.3365], ["Ge", 0.7537, 0.4997, 0.3379], ["Si", 0.1236, 0.1264, 0.2944], ["Si", 0.3764, 0.3736, 0.2944], ["Si", 0.1236, 0.6264, 0.2944], ["Si", 0.3764, 0.8736, 0.2944], ["Si", 0.6236, 0.1264, 0.2944], ["Si", 0.8764, 0.3736, 0.2944], ["Si", 0.6236, 0.6264, 0.2944], ["Si", 0.8764, 0.8736, 0.2944], ["Si", 0.9986, 0.0014, 0.2533], ["Si", 0.2514, 0.2486, 0.2533], ["Si", 0.9986, 0.5014, 0.2533], ["Si", 0.2514, 0.7486, 0.2533], ["Si", 0.4986, 0.0014, 0.2533], ["Si", 0.7514, 0.2486, 0.2533], ["Si", 0.4986, 0.5014, 0.2533], ["Si", 0.7514, 0.7486, 0.2533], ["Ge", 0.1236, 0.3736, 0.2112], ["Si", 0.3764, 0.1264, 0.2112], ["Ge", 0.1236, 0.8736, 0.2112], ["Si", 0.3764, 0.6264, 0.2112], ["Ge", 0.6236, 0.3736, 0.2112], ["Si", 0.8764, 0.1264, 0.2112], ["Ge", 0.6236, 0.8736, 0.2112], ["Si", 0.8764, 0.6264, 0.2112], ["Si", 0.9986, 0.2486, 0.1682], ["Ge", 0.2514, 0.0014, 0.1682], ["Si", 0.9986, 0.7486, 0.1682], ["Ge", 0.2514, 0.5014, 0.1682], ["Si", 0.4986, 0.2486, 0.1682], ["Ge", 0.7514, 0.0014, 0.1682], ["Si", 0.4986, 0.7486, 0.1682], ["Ge", 0.7514, 0.5014, 0.1682], ["Si", 0.1236, 0.1264, 0.1262], ["Si", 0.3764, 0.3736, 0.1262], ["Si", 0.1236, 0.6264, 0.1262], ["Si", 0.3764, 0.8736, 0.1262], ["Si", 0.6236, 0.1264, 0.1262], ["Si", 0.8764, 0.3736, 0.1262], ["Si", 0.6236, 0.6264, 0.1262], ["Si", 0.8764, 0.8736, 0.1262], ["Si", 0.0011, 0.0076, 0.0855], ["Si", 0.244, 0.2525, 0.0808], ["Si", 0.9949, 0.5038, 0.0832], ["Si", 0.2504, 0.7497, 0.0836], ["Si", 0.4975, 0.0079, 0.0865], ["Si", 0.7445, 0.2582, 0.0811], ["Si", 0.4997, 0.5022, 0.0834], ["Si", 0.7504, 0.7493, 0.0879], ["Ge", 0.0986, 0.374, 0.0347], ["Si", 0.3925, 0.1395, 0.042], ["Ge", 0.1403, 0.897, 0.0437], ["Si", 0.3734, 0.6212, 0.0405], ["Ge", 0.6237, 0.3946, 0.0343], ["Si", 0.8805, 0.1323, 0.0426], ["Ge", 0.6161, 0.867, 0.0488], ["Si", 0.8716, 0.6375, 0.0438], ["Si", 0.9725, 0.2401, 0.9864], ["Ge", 0.313, 0.9854, 0.9972], ["Si", 0.0017, 0.7718, 0.0095], ["Ge", 0.2559, 0.4813, 0.9928], ["Si", 0.4854, 0.2769, 0.9919], ["Ge", 0.7537, 0.9889, 0.0091], ["Si", 0.4993, 0.7523, 0.0017], ["Ge", 0.7361, 0.5574, 0.9892], ["O", 0.315, 0.3019, 0.5625], ["N", 0.0908, 0.1899, 0.9583], ["Al", 0.1119, 0.5527, 0.8893], ["Al", 0.0842, 0.0795, 0.4883], ["N", 0.4339, 0.501, 0.4642], ["O", 0.53, 0.9106, 0.4652], ["N", 0.761, 0.3754, 0.8718], ["O", 0.6975, 0.0052, 0.5218], ["N", 0.8252, 0.533, 0.9421], ["N", 0.7692, 0.7919, 0.9024], ["Al", 0.8872, 0.869, 0.4948], ["O", 0.4931, 0.7737, 0.7549], ["Al", 0.1351, 0.2576, 0.7626], ["Al", 0.9855, 0.6058, 0.6635], ["Al", 0.5081, 0.8544, 0.8449], ["N", 0.3197, 0.611, 0.6841], ["Al", 0.6836, 0.1522, 0.4997], ["Al", 0.2671, 0.4786, 0.4693], ["N", 0.1135, 0.1289, 0.4342], ["O", 0.6894, 0.4726, 0.488], ["N", 0.3399, 0.0647, 0.6288], ["O", 0.1208, 0.8401, 0.8293], ["Al", 0.8367, 0.2948, 0.771], ["Al", 0.7112, 0.2418, 0.8474], ["O", 0.5134, 0.5576, 0.7471], ["N", 0.0865, 0.4646, 0.6522], ["N", 0.9736, 0.2703, 0.7352], ["O", 0.2442, 0.2981, 0.8949], ["Al", 0.5945, 0.6615, 0.7833], ["O", 0.441, 0.4972, 0.8852], ["Al", 0.3851, 0.6506, 0.735], ["Al", 0.4265, 0.963, 0.6675], ["O", 0.7272, 0.3671, 0.6021], ["O", 0.8398, 0.6319, 0.8514], ["O", 0.4766, 0.2592, 0.7228], ["N", 0.5579, 0.9877, 0.8099], ["Al", 0.9981, 0.8929, 0.6924], ["Al", 0.2917, 0.2202, 0.6101], ["N", 0.2525, 0.8054, 0.9064], ["O", 0.6734, 0.1246, 0.8835], ["N", 0.9933, 0.5616, 0.7193], ["N", 0.9699, 0.975, 0.896], ["O", 0.6649, 0.8911, 0.585], ["Al", 0.0472, 0.4042, 0.7076], ["Al", 0.2552, 0.4815, 0.8033], ["O", 0.1088, 0.0253, 0.6819], ["O", 0.5023, 0.7515, 0.8942], ["Al", 0.1014, 0.6794, 0.7436], ["O", 0.0178, 0.1798, 0.8638], ["Al", 0.8183, 0.3767, 0.4706], ["N", 0.3555, 0.3403, 0.9671], ["N", 0.3549, 0.3504, 0.6419], ["N", 0.6473, 0.4487, 0.6771], ["N", 0.2524, 0.3117, 0.4686], ["N", 0.3729, 0.9768, 0.72], ["O", 0.6378, 0.7662, 0.8232], ["Al", 0.1719, 0.702, 0.9423], ["N", 0.6492, 0.1241, 0.4447], ["N", 0.6781, 0.3372, 0.7513], ["Al", 0.3338, 0.4219, 0.9159], ["Al", 0.7828, 0.7852, 0.8449], ["O", 0.1975, 0.988, 0.5041], ["Al", 0.5033, 0.7481, 0.4706], ["Al", 0.8521, 0.9088, 0.9316], ["Al", 0.6264, 0.2963, 0.6983], ["N", 0.8043, 0.7425, 0.472], ["Al", 0.3694, 0.9195, 0.9226], ["Al", 0.2325, 0.7207, 0.8174], ["O", 0.8645, 0.4459, 0.7932], ["N", 0.5786, 0.7176, 0.5221], ["O", 0.0046, 0.7635, 0.6615], ["N", 0.6112, 0.6736, 0.9743], ["Al", 0.5319, 0.0965, 0.8528], ["O", 0.7973, 0.5458, 0.548], ["Al", 0.9166, 0.0595, 0.843], ["Al", 0.2475, 0.4664, 0.6708], ["N", 0.4135, 0.9077, 0.5438], ["Al", 0.5764, 0.8921, 0.5358], ["Al", 0.7071, 0.1583, 0.9365], ["O", 0.9162, 0.847, 0.9771], ["O", 0.8587, 0.5686, 0.6297], ["N", 0.9493, 0.9938, 0.4668], ["Al", 0.2065, 0.9859, 0.7312], ["Al", 0.5885, 0.8191, 0.6253], ["Al", 0.783, 0.226, 0.6257], ["Al", 0.89, 0.5782, 0.7635], ["N", 0.8357, 0.1316, 0.5837], ["N", 0.0349, 0.6956, 0.905], ["O", 0.5764, 0.223, 0.9575], ["Al", 0.528, 0.4167, 0.5005], ["N", 0.3469, 0.5928, 0.5876], ["Al", 0.1617, 0.0436, 0.6306], ["O", 0.9742, 0.3792, 0.5775], ["Al", 0.065, 0.8127, 0.5676], ["Al", 0.7029, 0.5139, 0.6316], ["N", 0.2306, 0.5822, 0.8511], ["N", 0.8084, 0.1588, 0.8082], ["Al", 0.502, 0.9388, 0.7559], ["Al", 0.7997, 0.9774, 0.5678], ["O", 0.3341, 0.7679, 0.4643], ["Al", 0.6277, 0.7439, 0.9254], ["Al", 0.7708, 0.4948, 0.8358], ["Al", 0.8652, 0.3912, 0.914], ["O", 0.1671, 0.1047, 0.7626], ["Al", 0.7234, 0.6328, 0.5065], ["O", 0.8177, 0.2839, 0.5171], ["O", 0.0201, 0.4207, 0.8886], ["Al", 0.6528, 0.4996, 0.7292], ["O", 0.1114, 0.6907, 0.9904], ["Al", 0.3402, 0.9267, 0.5926], ["N", 0.8593, 0.9145, 0.8137], ["N", 0.736, 0.0057, 0.9555], ["N", 0.212, 0.3466, 0.7154], ["Al", 0.8732, 0.6546, 0.9072], ["Al", 0.3459, 0.2757, 0.694], ["O", 0.4065, 0.417, 0.7988], ["Al", 0.9362, 0.2323, 0.5538], ["Al", 0.5093, 0.426, 0.8425], ["O", 0.0533, 0.6375, 0.5772], ["N", 0.5464, 0.2574, 0.8306], ["O", 0.6542, 0.0017, 0.7402], ["N", 0.3041, 0.0552, 0.9461], ["O", 0.9191, 0.2577, 0.6548], ["O", 0.5917, 0.2733, 0.516], ["O", 0.456, 0.9782, 0.8804], ["N", 0.1283, 0.194, 0.6117], ["Al", 0.3605, 0.6699, 0.8805], ["N", 0.1643, 0.5883, 0.4404], ["Al", 0.1116, 0.3115, 0.8584], ["Al", 0.7222, 0.0147, 0.7907], ["O", 0.7364, 0.622, 0.7533], ["Al", 0.9592, 0.1472, 0.6947], ["N", 0.2344, 0.5432, 0.9368], ["O", 0.3812, 0.7619, 0.8317], ["Al", 0.3615, 0.6765, 0.6371], ["O", 0.6059, 0.6531, 0.6138], ["Al", 0.0406, 0.3252, 0.625], ["Al", 0.9965, 0.1332, 0.9167], ["N", 0.5362, 0.463, 0.5561], ["N", 0.4189, 0.8272, 0.631], ["O", 0.9834, 0.6891, 0.7853], ["O", 0.9501, 0.4561, 0.4593], ["N", 0.4189, 0.8596, 0.9751], ["O", 0.0691, 0.2101, 0.5226], ["N", 0.8742, 0.0048, 0.692], ["Al", 0.0027, 0.8479, 0.7906], ["Al", 0.2025, 0.3107, 0.5221], ["N", 0.2453, 0.6322, 0.7687], ["N", 0.9209, 0.8731, 0.5494], ["O", 0.6174, 0.5292, 0.8204], ["N", 0.0894, 0.8549, 0.7402], ["N", 0.1498, 0.3544, 0.807], ["Al", 0.7122, 0.0207, 0.6903], ["Al", 0.5147, 0.6261, 0.5659], ["Al", 0.5195, 0.3096, 0.7755], ["Al", 0.6972, 0.3912, 0.549], ["Al", 0.204, 0.6082, 0.5554], ["Al", 0.2483, 0.2081, 0.9435], ["O", 0.1679, 0.9093, 0.5983], ["O", 0.1904, 0.7568, 0.5344], ["O", 0.6848, 0.1745, 0.668], ["O", 0.2059, 0.4816, 0.5218], ["Al", 0.926, 0.5369, 0.5805], ["N", 0.5998, 0.6598, 0.4333], ["Al", 0.0941, 0.8459, 0.8844], ["N", 0.8656, 0.2394, 0.9428], ["Al", 0.2887, 0.8666, 0.5101], ["Al", 0.3993, 0.4233, 0.5891], ["O", 0.5986, 0.9336, 0.6646]]}, "structure_after_r2scan": {"lattice_angstrom": [[10.99, 0.0, 0.0], [0.0, 10.99, 0.0], [0.0, 0.0, 32.66]], "sites_fractional": [["Si", 0.0004, 0.021, 0.4202], ["Si", 0.2188, 0.2254, 0.4272], ["Si", 0.0256, 0.5151, 0.4248], ["Si", 0.2394, 0.7107, 0.4253], ["Si", 0.5508, 0.0047, 0.4296], ["Si", 0.7323, 0.2288, 0.4201], ["Si", 0.5051, 0.53, 0.4209], ["Si", 0.7367, 0.7185, 0.4258], ["Ge", 0.122, 0.3686, 0.3791], ["Si", 0.3813, 0.1186, 0.387], ["Ge", 0.1199, 0.8645, 0.3857], ["Si", 0.3735, 0.6288, 0.3756], ["Ge", 0.6141, 0.3737, 0.3815], ["Si", 0.8708, 0.1295, 0.3763], ["Ge", 0.6403, 0.8718, 0.3793], ["Si", 0.8817, 0.622, 0.3808], ["Si", 0.9978, 0.2497, 0.3358], ["Ge", 0.2527, 0.9963, 0.3414], ["Si", 0.9994, 0.7488, 0.338], ["Ge", 0.2485, 0.4977, 0.3362], ["Si", 0.4925, 0.2449, 0.3391], ["Ge", 0.753, 0.0015, 0.3348], ["Si", 0.5024, 0.7541, 0.337], ["Ge", 0.7505, 0.4972, 0.3385], ["Si", 0.1236, 0.1264, 0.2944], ["Si", 0.3764, 0.3736, 0.2944], ["Si", 0.1236, 0.6264, 0.2944], ["Si", 0.3764, 0.8736, 0.2944], ["Si", 0.6236, 0.1264, 0.2944], ["Si", 0.8764, 0.3736, 0.2944], ["Si", 0.6236, 0.6264, 0.2944], ["Si", 0.8764, 0.8736, 0.2944], ["Si", 0.9986, 0.0014, 0.2533], ["Si", 0.2514, 0.2486, 0.2533], ["Si", 0.9986, 0.5014, 0.2533], ["Si", 0.2514, 0.7486, 0.2533], ["Si", 0.4986, 0.0014, 0.2533], ["Si", 0.7514, 0.2486, 0.2533], ["Si", 0.4986, 0.5014, 0.2533], ["Si", 0.7514, 0.7486, 0.2533], ["Ge", 0.1236, 0.3736, 0.2112], ["Si", 0.3764, 0.1264, 0.2112], ["Ge", 0.1236, 0.8736, 0.2112], ["Si", 0.3764, 0.6264, 0.2112], ["Ge", 0.6236, 0.3736, 0.2112], ["Si", 0.8764, 0.1264, 0.2112], ["Ge", 0.6236, 0.8736, 0.2112], ["Si", 0.8764, 0.6264, 0.2112], ["Si", 0.9986, 0.2486, 0.1682], ["Ge", 0.2514, 0.0014, 0.1682], ["Si", 0.9986, 0.7486, 0.1682], ["Ge", 0.2514, 0.5014, 0.1682], ["Si", 0.4986, 0.2486, 0.1682], ["Ge", 0.7514, 0.0014, 0.1682], ["Si", 0.4986, 0.7486, 0.1682], ["Ge", 0.7514, 0.5014, 0.1682], ["Si", 0.1236, 0.1264, 0.1262], ["Si", 0.3764, 0.3736, 0.1262], ["Si", 0.1236, 0.6264, 0.1262], ["Si", 0.3764, 0.8736, 0.1262], ["Si", 0.6236, 0.1264, 0.1262], ["Si", 0.8764, 0.3736, 0.1262], ["Si", 0.6236, 0.6264, 0.1262], ["Si", 0.8764, 0.8736, 0.1262], ["Si", 0.0027, 0.0059, 0.0861], ["Si", 0.2433, 0.2506, 0.0811], ["Si", 0.996, 0.5011, 0.0835], ["Si", 0.2494, 0.7484, 0.0839], ["Si", 0.5003, 0.0051, 0.0868], ["Si", 0.7444, 0.2551, 0.0814], ["Si", 0.4995, 0.5006, 0.0838], ["Si", 0.7501, 0.7479, 0.0886], ["Ge", 0.0953, 0.3668, 0.0349], ["Si", 0.3902, 0.1334, 0.0429], ["Ge", 0.1391, 0.895, 0.0437], ["Si", 0.3699, 0.6161, 0.0412], ["Ge", 0.6204, 0.3887, 0.0345], ["Si", 0.8764, 0.124, 0.0433], ["Ge", 0.6156, 0.8622, 0.0489], ["Si", 0.8686, 0.6318, 0.0452], ["Si", 0.9669, 0.2287, 0.9876], ["Ge", 0.3142, 0.9779, 0.9984], ["Si", 0.9965, 0.7685, 0.0126], ["Ge", 0.2541, 0.4716, 0.9945], ["Si", 0.4817, 0.2674, 0.9932], ["Ge", 0.7635, 0.9698, 0.0083], ["Si", 0.4971, 0.7454, 0.0035], ["Ge", 0.7333, 0.5507, 0.9914], ["O", 0.3076, 0.2911, 0.5638], ["N", 0.0847, 0.1761, 0.96], ["Al", 0.107, 0.5397, 0.891], ["Al", 0.0787, 0.0718, 0.4894], ["N", 0.4275, 0.4947, 0.4655], ["O", 0.5259, 0.9038, 0.4663], ["N", 0.7539, 0.3597, 0.873], ["O", 0.6897, 0.998, 0.5233], ["N", 0.8167, 0.521, 0.9431], ["N", 0.765, 0.7771, 0.9034], ["Al", 0.8834, 0.8614, 0.4958], ["O", 0.4877, 0.7573, 0.7561], ["Al", 0.1296, 0.2427, 0.7639], ["Al", 0.9781, 0.5902, 0.6647], ["Al", 0.5028, 0.8381, 0.8459], ["N", 0.3119, 0.5983, 0.6852], ["Al", 0.6791, 0.1459, 0.5012], ["Al", 0.2611, 0.4718, 0.4703], ["N", 0.1096, 0.1224, 0.4355], ["O", 0.6823, 0.4638, 0.4896], ["N", 0.3335, 0.0527, 0.6309], ["O", 0.1151, 0.824, 0.8302], ["Al", 0.8309, 0.279, 0.7717], ["Al", 0.7047, 0.2263, 0.8481], ["O", 0.5071, 0.541, 0.748], ["N", 0.0799, 0.4505, 0.6536], ["N", 0.9688, 0.2541, 0.7364], ["O", 0.2356, 0.2875, 0.8969], ["Al", 0.5881, 0.6451, 0.7843], ["O", 0.4356, 0.4813, 0.8864], ["Al", 0.3786, 0.6348, 0.736], ["Al", 0.4203, 0.9495, 0.6691], ["O", 0.7191, 0.3554, 0.6024], ["O", 0.8331, 0.6155, 0.8525], ["O", 0.47, 0.2438, 0.7234], ["N", 0.553, 0.9711, 0.8108], ["Al", 0.9922, 0.8795, 0.6938], ["Al", 0.2857, 0.2083, 0.6111], ["N", 0.2467, 0.7934, 0.9076], ["O", 0.6672, 0.1095, 0.8841], ["N", 0.9867, 0.5452, 0.7206], ["N", 0.9654, 0.961, 0.8971], ["O", 0.6582, 0.8813, 0.5862], ["Al", 0.0415, 0.3887, 0.7085], ["Al", 0.2481, 0.466, 0.8044], ["O", 0.1033, 0.0121, 0.6839], ["O", 0.4976, 0.7338, 0.8952], ["Al", 0.0945, 0.6646, 0.744], ["O", 0.0104, 0.1667, 0.8655], ["Al", 0.8122, 0.3708, 0.4708], ["N", 0.3501, 0.3306, 0.969], ["N", 0.3493, 0.339, 0.6428], ["N", 0.6428, 0.4337, 0.678], ["N", 0.2479, 0.3048, 0.4702], ["N", 0.3669, 0.9615, 0.7218], ["O", 0.6325, 0.7495, 0.8242], ["Al", 0.1665, 0.6915, 0.9436], ["N", 0.6456, 0.118, 0.4464], ["N", 0.6718, 0.3212, 0.7521], ["Al", 0.3276, 0.4099, 0.9175], ["Al", 0.7773, 0.7693, 0.8457], ["O", 0.1914, 0.9801, 0.5055], ["Al", 0.4987, 0.7411, 0.4714], ["Al", 0.8446, 0.8974, 0.9318], ["Al", 0.6202, 0.2812, 0.699], ["N", 0.7992, 0.7348, 0.4737], ["Al", 0.363, 0.908, 0.9238], ["Al", 0.2269, 0.7051, 0.8181], ["O", 0.8577, 0.4302, 0.7942], ["N", 0.5719, 0.7093, 0.5232], ["O", 0.9975, 0.7477, 0.6643], ["N", 0.6075, 0.6647, 0.9763], ["Al", 0.5262, 0.0804, 0.8534], ["O", 0.7898, 0.5371, 0.5493], ["Al", 0.911, 0.0458, 0.8441], ["Al", 0.2413, 0.4528, 0.6715], ["N", 0.407, 0.898, 0.5455], ["Al", 0.5695, 0.884, 0.5368], ["Al", 0.7002, 0.1457, 0.9374], ["O", 0.9006, 0.8488, 0.9826], ["O", 0.8513, 0.5549, 0.6309], ["N", 0.944, 0.9876, 0.4679], ["Al", 0.2007, 0.972, 0.7329], ["Al", 0.5817, 0.807, 0.6262], ["Al", 0.7757, 0.2153, 0.6261], ["Al", 0.8836, 0.5625, 0.7645], ["N", 0.8305, 0.1224, 0.5841], ["N", 0.0293, 0.6831, 0.9062], ["O", 0.5713, 0.2134, 0.9586], ["Al", 0.5207, 0.4079, 0.5013], ["N", 0.3392, 0.5819, 0.589], ["Al", 0.1567, 0.0318, 0.6325], ["O", 0.9668, 0.3688, 0.5786], ["Al", 0.0588, 0.8032, 0.5684], ["Al", 0.6949, 0.501, 0.6321], ["N", 0.2249, 0.5681, 0.8524], ["N", 0.8032, 0.1435, 0.8094], ["Al", 0.497, 0.9227, 0.7569], ["Al", 0.7927, 0.9681, 0.5685], ["O", 0.3296, 0.7613, 0.4657], ["Al", 0.623, 0.7287, 0.9265], ["Al", 0.7639, 0.4788, 0.8367], ["Al", 0.857, 0.378, 0.9155], ["O", 0.163, 0.0897, 0.7651], ["Al", 0.7171, 0.6243, 0.5076], ["O", 0.8103, 0.2761, 0.5175], ["O", 0.0133, 0.4089, 0.8904], ["Al", 0.6467, 0.4839, 0.73], ["O", 0.0983, 0.6858, 0.9901], ["Al", 0.3336, 0.9156, 0.5941], ["N", 0.8539, 0.9002, 0.8152], ["N", 0.731, 0.9944, 0.9556], ["N", 0.2061, 0.3322, 0.7166], ["Al", 0.8684, 0.6396, 0.9078], ["Al", 0.3398, 0.2627, 0.6944], ["O", 0.3993, 0.4006, 0.8001], ["Al", 0.9279, 0.2243, 0.5535], ["Al", 0.5025, 0.4095, 0.8436], ["O", 0.0461, 0.6282, 0.5787], ["N", 0.5401, 0.2412, 0.8311], ["O", 0.6491, 0.9873, 0.7412], ["N", 0.3015, 0.0457, 0.9471], ["O", 0.911, 0.2457, 0.6558], ["O", 0.5847, 0.2649, 0.5175], ["O", 0.4515, 0.962, 0.8812], ["N", 0.1233, 0.1822, 0.6145], ["Al", 0.3541, 0.6565, 0.8818], ["N", 0.158, 0.5853, 0.4426], ["Al", 0.104, 0.2985, 0.86], ["Al", 0.7168, 0.9995, 0.7915], ["O", 0.73, 0.6062, 0.7545], ["Al", 0.9536, 0.1335, 0.695], ["N", 0.23, 0.5334, 0.9385], ["O", 0.3748, 0.7471, 0.8329], ["Al", 0.3524, 0.6653, 0.6382], ["O", 0.5983, 0.6416, 0.6153], ["Al", 0.0329, 0.3126, 0.6258], ["Al", 0.9895, 0.1198, 0.9183], ["N", 0.5283, 0.4543, 0.5571], ["N", 0.4117, 0.8154, 0.6324], ["O", 0.9758, 0.6749, 0.7859], ["O", 0.9433, 0.4546, 0.4613], ["N", 0.4146, 0.8503, 0.9763], ["O", 0.0634, 0.2023, 0.5238], ["N", 0.8684, 0.9913, 0.693], ["Al", 0.9967, 0.833, 0.7916], ["Al", 0.1963, 0.303, 0.5232], ["N", 0.2381, 0.6163, 0.7697], ["N", 0.9153, 0.8649, 0.5504], ["O", 0.6105, 0.5129, 0.8214], ["N", 0.0839, 0.8407, 0.7417], ["N", 0.1427, 0.3393, 0.8086], ["Al", 0.7063, 0.0066, 0.691], ["Al", 0.5067, 0.6173, 0.5666], ["Al", 0.5133, 0.2947, 0.7762], ["Al", 0.6896, 0.3824, 0.5491], ["Al", 0.1967, 0.5993, 0.5566], ["Al", 0.2418, 0.1967, 0.9453], ["O", 0.161, 0.8969, 0.6006], ["O", 0.1847, 0.7482, 0.5358], ["O", 0.678, 0.16, 0.6683], ["O", 0.1985, 0.4727, 0.5231], ["Al", 0.9187, 0.527, 0.5814], ["N", 0.5967, 0.6515, 0.4348], ["Al", 0.0893, 0.8322, 0.8851], ["N", 0.8597, 0.2278, 0.9446], ["Al", 0.2829, 0.8585, 0.5113], ["Al", 0.3922, 0.4132, 0.5897], ["O", 0.5922, 0.9179, 0.6665]]}, "definitions": "The barrier for holes is the channel's valence edge less the insulator's, and that for electrons is the insulator's conduction edge less the channel's. By our own rule, the glass's valence edge passes over one filled level for every 20 anions, which in oxides usually puts it 0.2 to 0.7 eV under the highest, and with nitrogen can put it further. Its conduction edge passes over up to as many empty levels that are spread over fewer than ten atoms.", "notes_on_the_results": {"why_null": "On silicon, melts by this potential put the conduction edges of Al₂O₃, AlN and ZrO₂ 0.9 to 1.7 eV below those from internal photoemission. Si₃Ge wasn't compared, but its faces are mostly silicon, so its barriers are left null too where the cations are mostly Al or mostly Zr."}, "run_times": ["r²SCAN and HSE06 on the channel's crystal in our DFT code (8 atoms): 120 s on 16 vCPUs (Intel Xeon).", "melt, quench and vibrations of the glass with PET-MAD, 6 runs (132 atoms): 2,852 to 2,933 s each on 4 vCPUs (AMD EPYC).", "r²SCAN relaxation of the glass in our DFT code, 6 runs (132 atoms): 133 to 817 s each on 16 vCPUs (AMD EPYC, Intel Xeon).", "levels of the glass in our DFT code, once with HSE06 and twice with dielectric-dependent PBE0, 6 runs (132 atoms): 118 to 254 s each on 16 vCPUs (AMD EPYC, Intel Xeon).", "melt and quench of the insulator on the channel with PET-MAD, 10 runs (257 atoms): 1,150 to 2,511 s each on 16 vCPUs (AMD EPYC).", "r²SCAN relaxation of the stack in our DFT code, 10 runs (257 atoms): 114 to 395 s each on 16 vCPUs (AMD EPYC, Intel Xeon)."]}